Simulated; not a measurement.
{"material": "amorphous Ge₃₄Te₄₅Se₂₁", "nominal_atomic_percent": {"Ge": 34.0, "Se": 21.0, "Te": 45.0}, "how_its_cells_were_made": "A learned potential (a NEP) cooled 6 melts of about 100 atoms (starting temperature 1200 K) at 0.7 K/ps, under 0.3 GPa, and another, PET-MAD, annealed them. VASP, in r²SCAN+rVV10 without spin, then relaxed each glass's atoms and volume at 0 K. The melts were cooled under a load, which was chosen to bring six trial glasses near their measured densities. So fast a quench leaves more disorder than a real glass has, and the composition may really crystallise or unmix.", "cell": "Number 1 of 6. One cell's values scatter about the glass's.", "atoms_in_the_cell": {"Ge": 34, "Se": 21, "Te": 45}, "structure": {"method": "A learned potential's quench, last relaxed in r²SCAN+rVV10 by our DFT code.", "cubic_cell_side_angstrom": 14.678, "positions_angstrom": {"Ge": [[9.09, 7.58, 10.94], [0.2, 9.06, 7.24], [10.94, 0.11, 5.93], [12.88, 2.82, 0.21], [9.97, 4.53, 1.05], [11.43, 6.87, 14.01], [5.79, 7.4, 13.32], [5.18, 12.12, 7.16], [4.0, 7.39, 1.99], [3.17, 0.58, 2.32], [6.05, 0.72, 13.8], [12.56, 10.84, 9.64], [8.15, 11.79, 5.35], [12.11, 2.66, 7.74], [6.22, 3.54, 5.38], [10.1, 13.64, 8.2], [3.43, 11.17, 3.64], [5.57, 8.74, 9.64], [2.24, 7.84, 5.08], [2.99, 13.23, 13.76], [3.19, 14.09, 9.74], [7.0, 5.09, 13.17], [11.79, 1.69, 11.2], [9.11, 6.05, 4.04], [11.66, 11.2, 14.58], [8.84, 10.22, 8.43], [4.13, 2.36, 8.82], [14.11, 4.22, 11.56], [7.01, 13.72, 10.88], [4.19, 5.4, 10.61], [2.9, 4.21, 3.65], [13.22, 5.93, 8.13], [12.24, 3.46, 4.06], [9.52, 8.99, 1.3]], "Se": [[2.58, 4.13, 9.42], [12.72, 8.09, 7.23], [5.57, 8.65, 0.7], [8.42, 5.34, 11.2], [1.71, 2.16, 3.39], [4.7, 12.18, 9.52], [4.49, 1.07, 10.83], [9.28, 7.89, 8.57], [8.08, 4.54, 2.57], [11.18, 2.29, 1.79], [10.26, 11.17, 6.79], [5.6, 6.46, 9.0], [8.98, 7.16, 14.52], [3.15, 11.63, 6.12], [2.07, 7.56, 7.43], [11.48, 5.82, 3.83], [5.14, 3.88, 12.13], [0.33, 10.68, 8.96], [3.89, 4.41, 5.77], [4.49, 8.01, 4.28], [13.95, 2.22, 10.21]], "Te": [[9.69, 13.49, 3.86], [0.57, 9.87, 4.77], [12.88, 12.87, 1.54], [14.25, 12.91, 6.84], [1.82, 13.1, 2.55], [11.87, 14.57, 13.15], [14.21, 4.1, 6.63], [8.65, 8.62, 3.71], [0.18, 9.24, 12.68], [5.81, 12.31, 3.0], [3.37, 9.66, 10.65], [14.41, 0.96, 13.99], [7.17, 9.24, 11.8], [2.65, 0.64, 7.51], [8.99, 11.74, 10.6], [0.02, 6.38, 10.27], [4.31, 4.82, 1.54], [14.3, 4.94, 0.77], [3.47, 1.31, 14.51], [9.01, 11.31, 0.07], [8.52, 2.93, 13.96], [6.48, 3.04, 8.05], [1.33, 4.27, 13.41], [7.13, 13.84, 6.81], [12.21, 8.9, 1.14], [13.46, 0.36, 5.24], [11.66, 3.96, 12.68], [11.64, 11.54, 3.58], [6.44, 9.73, 7.22], [5.63, 12.71, 13.18], [3.18, 7.27, 12.21], [7.12, 1.46, 1.5], [13.29, 11.54, 12.4], [9.73, 1.48, 9.68], [7.77, 5.64, 6.21], [1.51, 8.17, 1.54], [1.47, 13.32, 11.47], [1.67, 10.57, 14.63], [10.12, 2.58, 5.59], [8.96, 13.99, 12.82], [12.72, 13.59, 9.09], [0.95, 6.0, 3.75], [5.47, 0.29, 3.65], [11.05, 4.85, 8.91], [11.41, 8.27, 11.69]]}}, "density": {"method": "The volume that VASP's r²SCAN+rVV10 gave after the learned potential's quench.", "known_error": "It was about 4% under the measured density in 32 chalcogenide glasses and films.", "g_per_cm3": 5.18}, "thermal_conductivity": {"method": "Calculated by the harmonic theory of Allen and Feldman, in r²SCAN+rVV10 without spin, by our plane-wave PAW DFT code. That relaxed the cell's atoms again at its volume, to 0.003 eV/Å, and found its force constants by perturbation theory, at 300 eV and Γ. They were interpolated to 4×4×4 wavevectors. The long-ranged forces of the Born charges are left out in this cell, where the filled and empty levels at that k-point, which may be a defect's, lie within 0.5 eV, and the levels there are smeared by 0.05 eV. A mode's diffusivity sums its couplings to the others by the heat flux, and we gave that sum's delta function a Gaussian's standard deviation of 0.32 meV, which is four spacings of the lower half of the modes. The modes have Bose–Einstein statistics, and the structure is frozen at every temperature. Anharmonicity, the long free paths of sound waves, any electrons' heat and a film's interfaces are left out.", "known_error": "It usually reads low, and it failed its check on changes. For about 35 chalcogenide glasses and films at room temperature, it gave a median of about 0.75 of the measured value, and 0.6 to 1.15 for eight in ten. Most bulk selenides read about 0.7, as did Ge₂Sb₂Te₅, the best-measured film, while one laboratory's films and two Te-rich glasses mostly read high. It followed the changes among bulk Ge–Ga–Se glasses, but among like tellurides it did worse than assuming none. Other temperatures are unchecked, and many such glasses soften or crystallise below 600 K.", "at_300_k_w_per_m_k": 0.138, "along_x_y_and_z_at_300_k_w_per_m_k": [0.116, 0.159, 0.14], "by_temperature_w_per_m_k": {"100 K": 0.129, "150 K": 0.135, "200 K": 0.137, "250 K": 0.138, "300 K": 0.138, "400 K": 0.139, "500 K": 0.139, "600 K": 0.139}}, "run_times": ["r²SCAN+rVV10 relaxation, perturbation theory and Allen–Feldman sums in our DFT code (100 atoms): 1,218 s on 16 vCPUs (AMD EPYC)."]}